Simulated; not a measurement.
{"title": "Selective deposition: binding and first reactions of Si(nPr)(OMe)₃ [trimethoxy(propyl)silane] on bare cubic TaN(100), distorted", "notation": "A star marks what is bound to the surface. nPr is propyl and OMe is methoxo.", "series": [{"series": "Selective deposition: Si(nPr)(OMe)₃ [trimethoxy(propyl)silane] on each surface", "what_changes": "the surface"}, {"series": "Selective deposition: each inhibitor on bare cubic TaN(100), distorted", "what_changes": "the inhibitor"}], "method": {"slab": "The slab was cut from the bulk crystal, with 3 atomic layers. The lowest is held at the bulk's places. The best arrangements from annealing with the learned potential PET-MAD-S were at most 0.01 eV lower in DFT. For this record DFT relaxed all but the 32 held atoms of the slab's 96 (Ta₄₈N₄₈), in a periodic cell of 12.41 by 12.41 Å at 90° (1.54 nm²) that is 27.5 Å high.", "dft": "Plane-wave PAW DFT, with a cutoff of 540 eV (around which the plane waves fade out), a 3×3 mesh of k-points centred on Γ, Gaussian smearing of 0.2 eV and a dipole correction. Each gas is one molecule in a box, at the same cutoff. Structures were converged on r²SCAN+rVV10's own forces, to 0.03 eV/Å unless a doubt says otherwise, by our optimiser, in which a learned potential only chooses the next point. Each energy is then a single point with a search for lower electronic states, magnetic ones included. The values in optB88-vdW, rev-vdW-DF2 and RPBE are such single points on r²SCAN+rVV10's structures, and not those methods' own minima or saddles. RPBE has no dispersion term, so can put a state that dispersion binds, as it does a large adsorbed molecule, far too high.", "search_for_poses": "Poses of the whole molecule were proposed by the learned potential PET-MAD-S 1.6.0 and another learned potential, from 240 starts and by brief heating. DFT relaxed 5 of the lowest. The bound state is the lowest that stayed whole, of those and of the reactions' own starts, and a lower one may exist.", "search_for_reactions": "The sorts of reaction were chosen by rule, from the molecule's groups and the face's sites. Each was searched with the potential PET-MAD (PET-MAD-S 1.6, learned from r²SCAN without spin), with D3(BJ) added, from many docked starts at a few sites of each kind and from the lowest poses, by climbing from half-made bonds and by driving them. It would flatten this face, so its forces on the face's atoms were shifted to vanish at DFT's structure. DFT followed the likeliest paths of the likeliest sorts, going by their tops and by how firmly their products are held. A product is its own path's, and a lower one may lie at another site. A saddle has a negative curvature in DFT, and was followed down on both sides. No barrier was searched for between the gas, the bound state and a path's own start. A lower path, or another reaction altogether, may exist.", "warnings": "The optimiser's points go through the program's interface for dynamics, which can warn of a trajectory's energy whenever the search jumps to an unrelated structure. A real change of electronic state at a given structure shows against its single point, and is then listed as a doubt.", "states": "All of these are r²SCAN+rVV10's, unless a key names another method. An atom's number is its place in the cell, and a bonded neighbour is any atom within about 1.3 times the sum of the covalent radii, which at a saddle can be a mere contact. Energies count from the surface before the step, with any arriving gas far away. An imaginary wavenumber is from DFT's curvature along a direction that the optimiser's model gave, so its size is a lower limit. Atoms' moments are Hirshfeld's. Where a molecule has no bound empty level, its LUMO is a state of its box. A d band's centre is taken from 10 eV below the Fermi level to 5 eV above. The dipole is the whole cell's, and is positive where its positive end is on top. Lists of vibrations hold the other atoms still, and so can give a smaller imaginary one. Positions are those of the molecule and the atoms that hold it, with the vacuum along +z."}, "known_errors": ["This method's transition states missed our check against measurements: r²SCAN+rVV10 put 18 of 19, mostly of small molecules on silicon and metals, lower against the gas than experiments do, and was off by 0.38 eV on average (76% of their mean size, or 3.7 decades in a rate at 250 °C), and rev-vdW-DF2 by 0.30 eV (59%). A second check judged r²SCAN+rVV10's mean errors by pass marks that we fixed beforehand. Its measurements are mostly of small molecules, and its desorptions mostly of weakly bound ones, near 200 K. The 55 free-energy barriers to desorption from metals were 22% off, mostly too high, which passes, but is no better than guessing one value for all (rev-vdW-DF2 was 30% off, mostly too low, and misses). Without Au and Ag r²SCAN+rVV10's error is 32%, which would miss. The 31 on bare oxides and graphite were 18% off, which passes (rev-vdW-DF2 was 29% off, and misses). The 20 prefactors of desorption were 1.5 decades off, mostly too high, which only just passes, but is no better than guessing one value for all. The 16 free-energy barriers to a first reaction on metals were 26% off, mostly too low, which misses (rev-vdW-DF2 was 26% off, mostly too low, and misses). The 14 free-energy barriers to a layer's decomposition on metals were 51% off, mostly too high, which misses, and is no better than guessing one value for all (rev-vdW-DF2 was 50% off, and misses). The worst was four times too high, in a perfect layer that left its fragments no free site, and 3 more layers gave no value. The 10 chances that a precursor reacts at a collision were 4.2 decades off, too high in 8, which misses, and is no better than guessing one value for all (rev-vdW-DF2 was 4.0 decades off, too high in 8, and misses). About half of those references are our estimates from the dose that saturates a face, whereas the calculation is for its best site. The 12 chances that H₂ or CH₄ reacts at a collision with a metal were 1.6 decades off, too high in 12, which passes (rev-vdW-DF2 was 1.0 decades off, too high in 10, and passes). The 43 full layers' densities were 27% off, which misses. On metals the outcome was right for 42 of 43 molecules that react on heating, and 18 of 27 that leave whole, which misses. Another 5 of its slowest cases hadn't ended. No rate was checked for a precursor of Mo, Ru or Hf, on a native oxide, or for any precursor on a layer.", "In r²SCAN+rVV10, 39 bound states moved by 0.02 eV on average (1% of the binding), and by 0.2 eV at most. The tops of 34 fastest reactions moved by 0.11 eV (11% of the barrier): four were lower by 0.1 to 0.5 eV, and three were higher, the worst by 0.8 and 1.2 eV. Once a slower reaction's top fell by 0.5 eV, which made it the fastest. Both searches share their potentials and their rules for sites, so they can miss the same path.", "Outside the rates, energies are electronic ones, extrapolated to no smearing, with no zero-point, thermal or entropy terms and no spin–orbit coupling. They hold for this slab and coverage, and the slab's size wasn't varied for this case.", "The face is one ideal slab, without steps, defects or impurities other than any that its description names, and it carries one such molecule in each cell.", "These are calculated steps on ideal slabs, and no forecast of whether or where a film grows, even where the methods agree. A rule that we built on such steps called 22 of 50 published cases of selective deposition rightly (44%), where always saying “no selectivity” gets 25.", "The TaN(100) slab isn't in its lowest form. The values here count from the slab as it was prepared, unless they say otherwise. We didn't test whether a state has taken a lower form.", "Our TaN(100) has only three planes, which may be too few. "], "doubts": ["Real cubic TaN has vacancies. This perfect, thin slab distorts, which lifts one top N in four and lowers the energy by about 0.17 eV for each top Ta. That pattern is this cell's, not a measured one, and an adsorbate can change it.", "Some of these results are doubtful; see the notes after them."], "binding": {"value": {"quantity": "adsorption energy, which is negative where it binds. With its sign turned it's the barrier to desorption, if none lies in the way of adsorption", "eV": {"r²SCAN+rVV10": -3.26, "optB88-vdW": -3.03, "rev-vdW-DF2": -2.81, "RPBE": -0.54}, "agreement": "The slab's 3 methods with dispersion agree on the sign, and span 0.45 eV, or 14% of r²SCAN+rVV10's value. RPBE, without dispersion, has the same sign as r²SCAN+rVV10."}, "relaxed_poses_above_the_lowest_in_r²SCAN+rVV10_eV": "0.00, 0.01, 0.04, 0.06, 0.55. These are the relaxations' own energies, before any search for a lower magnetic state.", "held_by": "1 bond between its Si and the face's N and 3 bonds between its O and the face's Ta", "shortest_distances_Å": {"its Si to the face's N": 1.74, "its O to the face's Ta": 2.19}, "its_most_stretched_bond": "Si–O, by 15%", "states": {"the surface alone": {"bonded_neighbours_Å": {"Ta69": "N53 2.12, N81 2.15, N84 2.19, N85 2.20, N88 2.38", "N81": "Ta70 2.15, Ta69 2.15, Ta65 2.15, Ta66 2.15, Ta38 2.69"}, "bader_charges_e": {"Ta69": 1.82, "N81": -1.67}, "moments_muB": {"cell": 0.01, "Ta69": -0.04, "N81": 0.0}, "work_function_eV": 3.34, "d_band_centres_from_the_fermi_level_eV": {"Ta69": -0.01}, "dipole_e_Å": 0.37}, "the free molecule": {"bonded_neighbours_Å": {"Si97": "O119 1.63, O114 1.63, O109 1.64, C100 1.85", "O109": "C108 1.42, Si97 1.64"}, "bader_charges_e": {"Si97": 3.23, "O109": -1.42}, "homo_lumo_gap_eV": {"r²SCAN+rVV10": 6.5}}, "the bound molecule": {"bonded_neighbours_Å": {"Ta69": "N81 2.19, N84 2.19, N85 2.22, N53 2.23, N88 2.36, O109 2.19", "N81": "Si97 1.74, Ta70 2.13, Ta66 2.19, Ta69 2.19, Ta65 2.36", "Si97": "O114 1.72, O109 1.87, O119 1.88, N81 1.74, C100 1.87", "O109": "C108 1.42, Si97 1.87, Ta69 2.19"}, "bader_charges_e": {"Ta69": 1.95, "N81": -1.91, "Si97": 3.14, "O109": -1.34, "sum over the atoms from the gas": 0.0}, "moments_muB": {"cell": 0.53, "Ta69": 0.01, "N81": 0.0, "Si97": 0.0, "O109": 0.0}, "work_function_eV": 2.52, "dipole_e_Å": 1.02}}, "vibrations": {"method": "r²SCAN+rVV10, harmonic, with imaginary wavenumbers written as negative", "moving_atoms": "C6H16NO3Si", "zero_point_energy_less_the_reactants_eV": 0.07, "wavenumbers_per_cm": [3110, 3091, 3082, 3079, 3073, 3067, 3057, 3055, 3034, 3030, 3019, 3007, 3001, 2982, 2970, 2964, 1499, 1494, 1490, 1484, 1482, 1480, 1475, 1471, 1466, 1462, 1457, 1456, 1439, 1398, 1357, 1320, 1234, 1206, 1199, 1193, 1187, 1169, 1166, 1162, 1075, 1064, 1058, 1050, 1031, 1008, 899, 877, 814, 748, 710, 643, 633, 506, 467, 437, 420, 389, 381, 363, 350, 325, 299, 279, 242, 228, 217, 214, 196, 191, 170, 147, 132, 117, 112, 92, 88, 84, 53, 31, 26]}, "positions_Å": "N53 7.74 4.49 8.13; Ta65 4.76 4.72 10.28; Ta66 4.75 7.68 10.31; Ta69 7.63 4.76 10.35; Ta70 7.68 7.69 10.20; N81 6.30 6.33 11.08; N84 6.24 3.06 10.48; N85 9.31 6.21 10.35; N88 9.31 3.10 10.35; Si97 5.96 6.01 12.75; C98 7.74 8.54 14.03; C99 7.78 7.14 14.62; C100 6.42 6.41 14.52; H101 8.71 9.03 14.10; H102 7.46 8.53 12.96; H103 7.00 9.17 14.53; H104 8.55 6.55 14.11; H105 8.08 7.20 15.67; H106 6.47 5.47 15.08; H107 5.66 7.01 15.02; C108 7.68 3.74 13.38; O109 7.40 4.83 12.52; H110 8.44 3.11 12.91; H111 6.78 3.14 13.55; H112 8.07 4.09 14.34; C113 3.60 4.67 13.33; O114 4.79 4.77 12.54; H115 3.85 4.77 14.38; H116 2.89 5.46 13.04; H117 3.16 3.69 13.14; C118 3.87 8.10 13.37; O119 4.76 7.43 12.49; H120 3.87 7.63 14.35; H121 4.17 9.15 13.47; H122 2.85 8.07 12.97"}, "notes_on_the_binding": ["In optB88-vdW the atoms' moments differ much from r²SCAN+rVV10's in the surface alone and the bound molecule.", "In rev-vdW-DF2 the atoms' moments differ much from r²SCAN+rVV10's in the surface alone and the bound molecule.", "In RPBE the atoms' moments differ much from r²SCAN+rVV10's in the surface alone and the bound molecule."], "reactions": [{"sort": "scission of one of its C–H bonds on the face's metal atoms", "equation": "Si(nPr)(OMe)₃ → C₆H₁₅O₃Si* + H*, by C–H scission, on the face's metal atoms", "reacting_bonds": {"where_the_path's_search_began": "at a C bonded to one C, two H and one Si, over one Ta atom", "bonds_to_break": ["C100–H106"], "pairs_that_the_search_drew_together": ["H106–Ta67", "C100–Ta67"]}, "outcome": "One saddle was found on the path.", "doubts": ["Some of these results are doubtful; see the notes after them."], "values": [{"quantity": "barrier, from the bound molecule to the highest saddle", "eV": {"r²SCAN+rVV10": 1.19, "optB88-vdW": 1.34, "rev-vdW-DF2": 1.24, "RPBE": 1.72}, "agreement": "The slab's 3 methods with dispersion span 0.15 eV, or 13% of r²SCAN+rVV10's value."}, {"quantity": "energy of the highest saddle, from the reactants apart", "eV": {"r²SCAN+rVV10": -2.07, "optB88-vdW": -1.69, "rev-vdW-DF2": -1.57, "RPBE": 1.19}, "agreement": "The slab's 3 methods with dispersion agree on the sign, and span 0.50 eV, or 24% of r²SCAN+rVV10's value. RPBE, without dispersion, has the opposite sign to r²SCAN+rVV10."}, {"quantity": "reaction energy with all the products on the surface, from the reactants apart", "eV": {"r²SCAN+rVV10": -3.63, "optB88-vdW": -3.19, "rev-vdW-DF2": -2.99, "RPBE": -0.26}, "agreement": "The slab's 3 methods with dispersion agree on the sign, and span 0.64 eV, or 18% of r²SCAN+rVV10's value. RPBE, without dispersion, has the same sign as r²SCAN+rVV10."}], "notes": ["In optB88-vdW the atoms' moments differ much from r²SCAN+rVV10's in the surface before the step, the path's start, the saddle and the path's end.", "In rev-vdW-DF2 the atoms' moments differ much from r²SCAN+rVV10's in the surface before the step, the path's start, the saddle and the path's end.", "In RPBE the atoms' moments differ much from r²SCAN+rVV10's in the surface before the step, the path's start, the saddle and the path's end."], "states": [{"state": "the path's start", "is": "a minimum", "energy_eV": -2.99, "lengths_Å": {"C100–H106": 1.1, "H106–Ta67": 3.66, "C100–Ta67": 3.88}, "bonded_neighbours_Å": {"Ta67": "N82 2.13, N51 2.13, N83 2.16, N94 2.23, N95 2.33", "C100": "H106 1.10, H107 1.10, C99 1.53, Si97 1.90", "H106": "C100 1.10"}, "bader_charges_e": {"Ta67": 1.83, "C100": -0.71, "H106": -0.01, "sum over the atoms from the gas": 0.02}, "moments_muB": {"cell": 0.16, "Ta67": 0.07, "C100": 0.0, "H106": 0.0}, "work_function_eV": 2.7, "dipole_e_Å": 0.9, "other_bonds_since_the_reactants": "Ta68–O109, Ta79–O114, Ta80–O119 and N95–Si97 formed"}, {"state": "the saddle", "is": "a saddle", "energy_eV": -2.07, "lengths_Å": {"C100–H106": 1.49, "H106–Ta67": 1.79, "C100–Ta67": 2.46}, "imaginary_wavenumber_per_cm": 755, "bonded_neighbours_Å": {"Ta67": "H106 1.79, N83 2.11, N82 2.17, N51 2.34, N94 2.38, N95 2.40, C100 2.46", "C100": "H107 1.09, C99 1.54, Si97 1.88, Ta67 2.46", "H106": "Ta67 1.79"}, "bader_charges_e": {"Ta67": 1.88, "C100": -0.93, "H106": -0.18, "sum over the atoms from the gas": -0.43}, "moments_muB": {"cell": -0.06, "Ta67": 0.01, "C100": 0.0, "H106": 0.0}, "work_function_eV": 2.77, "dipole_e_Å": 0.79, "other_bonds_since_the_reactants": "Ta68–O109, Ta79–O114, Ta80–O119 and N95–Si97 formed"}, {"state": "the path's end", "is": "a minimum", "energy_eV": -3.63, "lengths_Å": {"C100–H106": 3.64, "H106–Ta67": 3.64, "C100–Ta67": 2.36}, "bonded_neighbours_Å": {"Ta67": "N82 2.12, N83 2.13, N51 2.28, N94 2.28, N95 2.38, C100 2.36", "C100": "H107 1.09, C99 1.53, Si97 1.85, Ta67 2.36", "H106": "Ta71 1.78"}, "bader_charges_e": {"Ta67": 2.04, "C100": -1.13, "H106": -0.47, "sum over the atoms from the gas": -0.9}, "moments_muB": {"cell": 0.3, "Ta67": 0.01, "C100": 0.0, "H106": 0.0}, "work_function_eV": 3.04, "dipole_e_Å": 0.54, "other_bonds_since_the_reactants": "Ta68–O109, Ta71–H106, Ta79–O114, Ta80–O119 and N95–Si97 formed"}], "vibrations_at_its_top": {"method": "r²SCAN+rVV10, harmonic, with imaginary wavenumbers written as negative", "moving_atoms": "C6H16NO3SiTa", "zero_point_energy_less_the_reactants_eV": -0.07, "wavenumbers_per_cm": [3107, 3091, 3085, 3078, 3074, 3068, 3063, 3054, 3053, 3031, 3001, 2999, 2998, 2983, 2977, 1853, 1499, 1490, 1490, 1489, 1485, 1477, 1475, 1469, 1466, 1456, 1454, 1453, 1391, 1334, 1294, 1243, 1193, 1192, 1189, 1168, 1167, 1164, 1099, 1084, 1071, 1068, 1059, 1045, 1026, 919, 817, 770, 733, 719, 554, 493, 484, 477, 455, 450, 419, 397, 392, 355, 329, 310, 305, 275, 255, 244, 227, 217, 209, 192, 183, 173, 163, 158, 149, 145, 133, 125, 119, 109, 87, 76, 58, -750]}, "positions_Å": {"the saddle": "N51 4.63 11.03 8.15; Ta67 4.89 10.87 10.47; Ta68 4.68 14.13 10.23; Ta79 1.39 10.74 10.28; Ta80 1.37 14.09 10.31; N82 6.27 9.19 10.38; N83 6.17 12.54 10.55; N94 3.13 9.27 10.36; N95 3.07 12.44 10.46; Si97 3.11 12.43 12.23; C98 6.32 10.69 14.50; C99 5.52 11.82 13.85; C100 4.47 11.29 12.86; H101 7.08 11.09 15.17; H102 5.67 10.03 15.07; H103 6.83 10.09 13.74; H104 5.03 12.40 14.64; H105 6.19 12.51 13.33; H106 5.60 10.68 12.10; H107 4.05 10.35 13.22; C108 4.21 14.88 13.28; O109 4.28 13.86 12.29; H110 3.91 14.45 14.24; H111 3.49 15.65 12.99; H112 5.20 15.32 13.39; C113 1.59 10.25 13.42; O114 1.83 11.12 12.32; H115 2.06 9.28 13.25; H116 2.01 10.69 14.33; H117 0.52 10.10 13.53; C118 0.79 13.53 13.45; O119 1.83 13.63 12.47; H120 1.23 13.31 14.42; H121 0.27 14.49 13.48; H122 0.08 12.74 13.18", "the path's end": "N51 4.67 11.05 8.11; Ta67 4.79 10.80 10.37; Ta68 4.77 14.04 10.24; Ta71 7.78 10.93 10.36; Ta79 1.38 10.74 10.27; Ta80 1.38 14.11 10.31; N82 6.26 9.27 10.53; N83 6.17 12.41 10.54; N94 3.11 9.25 10.36; N95 3.06 12.43 10.43; Si97 3.11 12.37 12.20; C98 6.19 10.11 14.11; C99 5.53 11.40 13.63; C100 4.37 11.11 12.67; H101 7.04 10.31 14.76; H102 5.47 9.50 14.67; H103 6.54 9.52 13.27; H104 5.18 11.95 14.52; H105 6.28 12.03 13.16; H106 7.97 11.05 12.13; H107 3.89 10.18 12.98; C108 4.34 14.73 13.32; O109 4.34 13.75 12.29; H110 4.11 14.26 14.28; H111 3.59 15.51 13.12; H112 5.33 15.18 13.37; C113 1.48 10.28 13.42; O114 1.74 11.13 12.31; H115 1.87 9.27 13.23; H116 1.97 10.68 14.31; H117 0.40 10.22 13.57; C118 0.86 13.56 13.47; O119 1.89 13.62 12.47; H120 1.30 13.33 14.44; H121 0.38 14.54 13.51; H122 0.12 12.80 13.21"}, "notes_on_the_results": {"doubts": ["The single point of the surface before the step has a force of 0.10 eV/Å, where the run that made its structure had 0.03. That run had no spin, and the single point has moments.", "The single point of the path's start has a force of 0.15 eV/Å, where the run that made its structure had 0.03. That run had no spin, and the single point has moments.", "The program warned of the electronic state or energy of the path's start (changed order).", "The single point of the saddle has a force of 0.16 eV/Å, where the run that made its structure had 0.02. That run had no spin, and the single point has moments.", "The program warned of the electronic state or energy of the saddle (changed order).", "The single point of the path's end has a force of 0.21 eV/Å, where the run that made its structure had 0.02. That run had no spin, and the single point has moments."]}}, {"sort": "scission of one of its C–H bonds at the face's N", "equation": "Si(nPr)(OMe)₃ → C₆H₁₅O₃Si* + H*, by C–H scission, with the H going to the face's N", "reacting_bonds": {"where_the_path's_search_began": "at a C bonded to one C and three H, with the molecule's H brought to an N atom bonded to five Ta, and its C to a Ta atom bonded to five N", "bonds_to_form": ["H102–N84"], "bonds_to_break": ["C98–H102"], "pairs_that_the_search_drew_together": ["C98–Ta65"]}, "outcome": "One saddle was found on the path.", "doubts": ["Some of these results are doubtful; see the notes after them."], "values": [{"quantity": "barrier, from the bound molecule to the highest saddle", "eV": {"r²SCAN+rVV10": 1.55, "optB88-vdW": 1.7, "rev-vdW-DF2": 1.62, "RPBE": 2.03}, "agreement": "The slab's 3 methods with dispersion span 0.15 eV, or 10% of r²SCAN+rVV10's value."}, {"quantity": "energy of the highest saddle, from the reactants apart", "eV": {"r²SCAN+rVV10": -1.71, "optB88-vdW": -1.33, "rev-vdW-DF2": -1.2, "RPBE": 1.5}, "agreement": "The slab's 3 methods with dispersion agree on the sign, and span 0.51 eV, or 30% of r²SCAN+rVV10's value. RPBE, without dispersion, has the opposite sign to r²SCAN+rVV10."}, {"quantity": "reaction energy with all the products on the surface, from the reactants apart", "eV": {"r²SCAN+rVV10": -2.79, "optB88-vdW": -2.45, "rev-vdW-DF2": -2.2, "RPBE": 0.37}, "agreement": "The slab's 3 methods with dispersion agree on the sign, and span 0.59 eV, or 21% of r²SCAN+rVV10's value. RPBE, without dispersion, has the opposite sign to r²SCAN+rVV10."}], "notes": ["In optB88-vdW the atoms' moments differ much from r²SCAN+rVV10's in the surface before the step, the path's start, the saddle and the path's end.", "In rev-vdW-DF2 the atoms' moments differ much from r²SCAN+rVV10's in the surface before the step, the path's start, the saddle and the path's end.", "In RPBE the atoms' moments differ much from r²SCAN+rVV10's in the surface before the step, the path's start, the saddle and the path's end."], "states": [{"state": "the saddle", "is": "a saddle", "energy_eV": -1.71, "lengths_Å": {"H102–N84": 1.28, "C98–H102": 1.51, "C98–Ta65": 2.52}, "angles_deg": {"C98–H102–N84": 164}, "imaginary_wavenumber_per_cm": 1305, "bonded_neighbours_Å": {"Ta65": "H102 2.01, N81 2.21, N93 2.22, N96 2.24, N84 2.27, N49 2.29, C98 2.52", "N84": "H102 1.28, Ta72 2.18, Ta68 2.26, Ta65 2.27, Ta69 2.31, Ta37 2.39", "C98": "H101 1.09, H103 1.11, C99 1.54, Ta65 2.52", "H102": "N84 1.28, Ta65 2.01"}, "bader_charges_e": {"Ta65": 1.83, "N84": -1.71, "C98": -0.41, "H102": 0.33, "sum over the atoms from the gas": -0.05}, "moments_muB": {"cell": 0.85, "Ta65": 0.0, "N84": 0.0, "C98": 0.0, "H102": 0.0}, "work_function_eV": 2.58, "dipole_e_Å": 0.93, "other_bonds_since_the_reactants": "Ta66–O109, Ta69–O119, Ta70–O114 and N81–Si97 formed"}, {"state": "the path's end", "is": "a minimum", "energy_eV": -2.79, "lengths_Å": {"H102–N84": 1.03, "C98–H102": 2.64, "C98–Ta65": 2.32}, "bonded_neighbours_Å": {"Ta65": "N96 2.21, N93 2.21, N81 2.23, N84 2.38, N49 2.39, C98 2.32", "N84": "H102 1.03, Ta72 2.22, Ta68 2.24, Ta69 2.33, Ta65 2.38", "C98": "H103 1.10, H101 1.10, C99 1.54, Ta65 2.32", "H102": "N84 1.03"}, "bader_charges_e": {"Ta65": 1.91, "N84": -1.52, "C98": -0.36, "H102": 0.33, "sum over the atoms from the gas": -0.16}, "moments_muB": {"cell": -0.73, "Ta65": -0.01, "N84": 0.0, "C98": 0.0, "H102": 0.0}, "work_function_eV": 2.71, "dipole_e_Å": 0.81, "other_bonds_since_the_reactants": "Ta66–O109, Ta69–O119, Ta70–O114 and N81–Si97 formed, and Ta37–N84 parted"}], "notes_on_the_results": {"doubts": ["The single point of the surface before the step has a force of 0.10 eV/Å, where the run that made its structure had 0.03. That run had no spin, and the single point has moments.", "The single point of the path's start has a force of 0.14 eV/Å, where the run that made its structure had 0.01. That run had no spin, and the single point has moments.", "The single point of the saddle has a force of 0.10 eV/Å, where the run that made its structure had 0.01. That run had no spin, and the single point has moments."]}}], "other_sorts_that_were_searched": [{"sort": "scission of its Si–OMe bond", "equation": "Si(nPr)(OMe)₃ → Si(nPr)(OMe)₂* + OMe*", "outcome": "In DFT its product fell back, with no barrier."}], "rates": {"about": "Rates are by transition-state theory, from each named method's energies on r²SCAN+rVV10's structures, with a value for each temperature. The spread is the range of the methods' logarithms. rev-vdW-DF2 and optB88-vdW are close kin, so their agreement shows little. Gases are ideal, with their translation, rigid rotation, symmetry number and spin. Calculated vibrations are r²SCAN+rVV10's harmonic ones, of the whole molecule and of the surface's light atoms that it engages. A small imaginary one counts as real, and any under 50 cm⁻¹ is raised to that. Estimated vibrations come from a rule of ours, which turns a gas's rigid motions into soft vibrations and is fitted to calculated ones, so their prefactors are only typical ones. On 919 calculated states, most of them outside that fit, it misses the free energy's thermal part by 12% on average (about 13-fold in a rate at 280 °C), and by far more with bulky ligands, so it's shifted to match a like calculated state where there is one. Every site is taken to cover 0.2 nm², to match the calculated one, to ignore its neighbours and to trap each molecule that strikes it while it's empty. Desorption follows from that by detailed balance. “At once” marks a constant over kT/h, about 10¹³ s⁻¹, where this theory fails and no spread is given. A reaction's rate is how fast an unreacted site is converted for good, if that were its only reaction. A product can fall back until its by-product leaves, or until a further step uses it up, which is assumed to take a second. Only the time that a site spends unreacted is counted, so a rate can exceed that step's. An H atom that splits off an arriving molecule on a metal is assumed not to return. The rate includes the wait for a molecule, so it can't exceed the collisions, and methods that all reach that limit may still differ on the barrier. Tunnelling, other conformers and a weakly bound molecule's free gliding are left out, so the spread isn't the whole error. These are single steps on an ideal face, and not rates of growth.", "celsius": [150, 250, 350, 450], "gas_pressure_Pa": 10, "log10_collisions_with_a_site_per_second": [4.3, 4.3, 4.2, 4.2], "the_whole_molecule": {"vibrations": "calculated", "entropy_of_adsorption_J_per_mol_K_at_250_C_and_1_bar": -264, "desorption": {"log10_prefactor_per_second_at_250_C": 21.8, "arrhenius_activation_energy_eV_at_250_C": {"r²SCAN+rVV10": 3.17, "rev-vdW-DF2": 2.72, "optB88-vdW": 2.94}, "log10_rate_constant_per_second": {"r²SCAN+rVV10": [-16.0, -8.7, -3.8, -0.3], "rev-vdW-DF2": [-10.6, -4.4, -0.2, 2.8], "optB88-vdW": [-13.2, -6.5, -1.9, 1.3], "spread": [5.4, 4.3, 3.6, 3.1]}}, "log10_share_of_sites_taken_if_it_did_not_react": {"r²SCAN+rVV10": [0.0, 0.0, 0.0, 0.0], "rev-vdW-DF2": [0.0, 0.0, 0.0, 0.0], "optB88-vdW": [0.0, 0.0, 0.0, 0.0], "spread": [0.0, 0.0, 0.0, 0.0]}}, "reactions": [{"equation": "Si(nPr)(OMe)₃ → C₆H₁₅O₃Si* + H*, by C–H scission, on the face's metal atoms", "note": "By r²SCAN+rVV10 at 350 °C its H could return within a second, so its rate holds only if that H is carried off.", "vibrations": "calculated", "over_its_transition_state_from_the_bound_molecule": {"log10_prefactor_per_second_at_250_C": 11.7, "arrhenius_activation_energy_eV_at_250_C": {"r²SCAN+rVV10": 1.07, "rev-vdW-DF2": 1.12, "optB88-vdW": 1.22}, "log10_rate_constant_per_second": {"r²SCAN+rVV10": [-1.1, 1.4, 3.0, 4.3], "rev-vdW-DF2": [-1.6, 0.9, 2.7, 3.9], "optB88-vdW": [-2.8, -0.1, 1.8, 3.2], "spread": [1.7, 1.5, 1.2, 1.1]}}, "log10_reverse_rate_constant_per_second": {"r²SCAN+rVV10": [-5.1, -1.6, 0.8, 2.6], "rev-vdW-DF2": [-3.4, -0.2, 2.0, 3.6], "optB88-vdW": [-4.5, -1.1, 1.3, 2.9], "spread": [1.7, 1.4, 1.2, 1.0]}, "log10_chance_that_a_colliding_molecule_reacts_before_it_leaves": {"r²SCAN+rVV10": [0.0, 0.0, 0.0, 0.0], "rev-vdW-DF2": [0.0, 0.0, 0.0, 0.0], "optB88-vdW": [0.0, 0.0, 0.0, 0.0], "spread": [0.0, 0.0, 0.0, 0.0]}, "log10_rate_per_site_per_second_if_it_were_the_only_reaction": {"r²SCAN+rVV10": [-1.1, 1.4, 3.0, 3.9], "rev-vdW-DF2": [-1.6, 0.9, 2.7, 3.7], "optB88-vdW": [-2.8, -0.1, 1.8, 3.2], "spread": [1.7, 1.5, 1.2, 0.7]}}, {"equation": "Si(nPr)(OMe)₃ → C₆H₁₅O₃Si* + H*, by C–H scission, with the H going to the face's N", "note": "By r²SCAN+rVV10 at 150 °C its product mostly falls back, so its rate rests on the assumed further step, and would be higher if that is quicker.", "vibrations": "calculated and estimated", "over_its_transition_state_from_the_bound_molecule": {"log10_prefactor_per_second_at_250_C": 11.7, "log10_rate_constant_per_second": {"r²SCAN+rVV10": [-5.3, -2.0, 0.2, 1.8], "rev-vdW-DF2": [-6.1, -2.7, -0.4, 1.3], "optB88-vdW": [-7.0, -3.4, -1.0, 0.8], "spread": [1.7, 1.4, 1.2, 1.0]}}, "log10_rate_per_site_per_second_if_it_were_the_only_reaction": {"r²SCAN+rVV10": [-6.5, -5.5, -4.9, -4.5], "rev-vdW-DF2": [-8.1, -6.9, -6.0, -5.4], "optB88-vdW": [-7.8, -6.6, -5.8, -5.2], "spread": [1.6, 1.4, 1.1, 0.9]}}]}, "notes_on_the_results": {"doubts": ["The single point of the surface alone has a force of 0.10 eV/Å, where the run that made its structure had 0.03. That run had no spin, and the single point has moments.", "The single point of the bound molecule has a force of 0.13 eV/Å, where the run that made its structure had 0.03. That run had no spin, and the single point has moments."]}, "run_times": ["placing of the adsorbate's starts, by geometry alone: 9 s on 4 vCPUs (Intel Xeon).", "relaxations with a learned potential, and not DFT, 2 runs (122 atoms): 2 to 62 s each on one shared H100.", "anneals by molecular dynamics, and relaxations with a learned potential, and not DFT, 3 runs (122 atoms): 18 to 38 s each on one shared H100.", "search for poses with the learned potential PET-MAD-S 1.6.0 and D3 (122 atoms): 1,386 s on 16 vCPUs (Intel Xeon).", "r²SCAN+rVV10 relaxation, with the learned potential PET-MAD choosing the steps, 8 runs (96 to 122 atoms): 387 to 4,213 s each on 16 vCPUs (AMD EPYC, Intel Xeon).", "r²SCAN+rVV10 single point, with a search for lower electronic states, 12 runs (96 to 122 atoms): 3,287 to 16,322 s each on 32 vCPUs (AMD EPYC, Intel Xeon).", "r²SCAN+rVV10 relaxation of a molecule in the DFT code, with the learned potential PET-MAD choosing the steps (26 atoms): 47 s on 8 vCPUs (AMD EPYC).", "r²SCAN+rVV10 single point of a molecule in the DFT code, with a search for lower electronic states (26 atoms): 46 s on 8 vCPUs (AMD EPYC).", "search for the step's paths with the learned potential PET-MAD and D3(BJ), 3 runs (122 atoms): 1,673 to 3,697 s each on 32 vCPUs (AMD EPYC, Intel Xeon).", "r²SCAN+rVV10 search for saddles and their ends in the DFT code, with the learned potential PET-MAD choosing the steps, 3 runs (122 atoms): 5,836 to 34,782 s each on 32 vCPUs (AMD EPYC, Intel Xeon).", "rev-vdW-DF2 single point of a molecule in the DFT code, with a search for lower electronic states (26 atoms): 29 s on 8 vCPUs (AMD EPYC).", "optB88-vdW single point of a molecule in the DFT code, with a search for lower electronic states (26 atoms): 28 s on 8 vCPUs (AMD EPYC).", "RPBE single point of a molecule in the DFT code, with a search for lower electronic states (26 atoms): 16 s on 8 vCPUs (AMD EPYC).", "rev-vdW-DF2 single point, with a search for lower electronic states, 8 runs (96 to 122 atoms): 463 to 1,693 s each on 32 vCPUs (AMD EPYC, Intel Xeon).", "optB88-vdW single point, with a search for lower electronic states, 8 runs (96 to 122 atoms): 474 to 1,534 s each on 32 vCPUs (AMD EPYC, Intel Xeon).", "RPBE single point, with a search for lower electronic states, 8 runs (96 to 122 atoms): 717 to 2,710 s each on 32 vCPUs (AMD EPYC, Intel Xeon).", "r²SCAN+rVV10 force constants by finite differences in the DFT code, 31 runs (96 to 122 atoms): 1,213 to 9,397 s each on 16 vCPUs (AMD EPYC, Intel Xeon).", "r²SCAN+rVV10 force constants by finite differences in the DFT code (26 atoms): 1,872 s on 8 vCPUs (AMD EPYC)."]}